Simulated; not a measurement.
{"formula": "Ba2Mn(AsO4)2", "space_group": "P-1", "property": "band gap", "method": {"name": "HSE06, without phonons or spin–orbit coupling", "program": "dft", "known_error": "In our tests on eight chalcogenides of divalent manganese, HSE06 missed the measured gap by 0.3 eV on average, and was about 1 eV too narrow in the one oxide."}, "notes": ["Whether the gap is direct is judged in the zone of the magnetic cell, which is twice as large as the crystal's primitive cell and folds its bands.", "Excitations within a partly filled d shell can absorb light far below this gap.", "The remaining notes are on the crystal's structure and ground state.", "r²SCAN+U can choose the wrong magnetic order, or give one to a crystal that really has none."], "caution": "The crystal's structure or ground state is in some doubt; see the notes after the results.", "values": {"band_gap_eV": 3.78, "gap_type": "direct", "least_direct_gap_eV": 3.78, "sizes_of_the_largest_moments_within_atomic_spheres_μB": {"Mn": 4.18}}, "structure": {"cell": {"a": 5.287, "b": 5.771, "c": 7.242, "alpha": 75.2, "beta": 83.93, "gamma": 76.63}, "sites": [["Ba", "2i", 0.2375, 0.518, 0.6932], ["Mn", "1a", 0, 0, 0], ["As", "2i", 0.3624, 0.106, 0.245], ["O", "2i", 0.1726, 0.2658, 0.0564], ["O", "2i", 0.2783, 0.2761, 0.4086], ["O", "2i", 0.2904, 0.825, 0.2999], ["O", "2i", 0.319, 0.8994, 0.8173]], "relaxed_in": "r²SCAN+U (U = 1.7 eV on Mn)", "starting_structure": "a calculated one from the Open Quantum Materials Database"}, "ground_state": {"method": "r²SCAN+U", "program": "dft", "energy_above_hull_meV_per_atom": 65, "band_gap_eV": 2.77, "magnetic_order": "antiferromagnetic"}, "notes_on_the_results": {"notes": ["The remaining notes are on the crystal's structure and ground state.", "Another structure of this formula, one from the Materials Project in space group P2_1/c, lies 59 meV per atom below the crystal."]}, "run_times": {"this_property": ["HSE06 single point with band energies (26 atoms, 18 k-points, bands at 6 k-points, spin-polarised): 50 s on 16 vCPUs (AMD EPYC)."]}}